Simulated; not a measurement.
{"formula": "Zr6CuC4", "space_group": "Cmcm", "property": "electric field gradients and quadrupole couplings", "method": {"name": "r²SCAN", "program": "dft", "known_error": "In our tests on 74 crystals, 83 quadrupole couplings of various elements lay typically 10% from the measured ones, and within 25% four times in five, though small ones can be far off."}, "notes": ["The gradients are for atoms at rest. Vzz is the tensor's principal value of largest size. A coupling is the size of eQVzz/h, for the isotope's tabulated quadrupole moment Q (Stone, IAEA, INDC(NDS)-0833, 2021). A site's number counts its element's sites in the structure's order."], "caution": "Some of these results are doubtful; see the notes after them.", "structure": {"cell": {"a": 3.364, "b": 11.154, "c": 17.579}, "sites": [["Zr", "4a", 0, 0, 0], ["Zr", "4c", 0, 0.1588, 0.25], ["Zr", "8f", 0, 0.2754, 0.5782], ["Zr", "8f", 0, 0.4607, 0.1526], ["Cu", "4c", 0, 0.8405, 0.25], ["C", "8f", 0, 0.0892, 0.1231], ["C", "8f", 0, 0.3612, 0.0402]], "relaxed_in": "r²SCAN", "starting_structure": "a calculated one from the Alexandria database"}, "values": {"sites": {"Zr1": {"Vzz_1e21_V_per_m2": -2.23, "asymmetry": 0.61, "isotope": "91Zr", "quadrupole_coupling_size_MHz": 9.49, "highest_NQR_line_MHz": 2.68}, "Zr2": {"Vzz_1e21_V_per_m2": -11.5, "asymmetry": 0.34, "isotope": "91Zr", "quadrupole_coupling_size_MHz": 49.0, "highest_NQR_line_MHz": 14.4}, "Zr3": {"Vzz_1e21_V_per_m2": 5.2, "asymmetry": 0.02, "isotope": "91Zr", "quadrupole_coupling_size_MHz": 22.1, "highest_NQR_line_MHz": 6.64}, "Zr4": {"Vzz_1e21_V_per_m2": -0.32, "asymmetry": 0.97, "isotope": "91Zr", "quadrupole_coupling_size_MHz": 1.36, "highest_NQR_line_MHz": 0.361}, "Cu": {"Vzz_1e21_V_per_m2": -4.98, "asymmetry": 0.3, "Vzz_axis": "along c", "isotope": "63Cu", "quadrupole_coupling_size_MHz": 26.5, "highest_NQR_line_MHz": 13.5}, "C1": {"Vzz_1e21_V_per_m2": -0.3, "asymmetry": 0.58}, "C2": {"Vzz_1e21_V_per_m2": -0.64, "asymmetry": 0.7}}}, "ground_state": {"method": "r²SCAN", "program": "dft", "energy_above_hull_meV_per_atom": 9, "magnetic_order": "none"}, "notes_on_the_results": {"notes": ["By Löwdin's projections, Cu's d orbitals hold 9.61 electrons, and dxy + dx²−y² − (dxz + dyz)/2 − dz² is −0.02, with z along the axis of Vzz. These counts move charge from anions to cations, so they compare only between sites with like neighbours, and to about 0.03 electron. A positive imbalance makes Vzz more positive, but uneven p orbitals, which aren't counted, often outweigh it.", "At Zr1, Zr2, Zr3, Zr4, C1 and C2, a coarser mesh of k-points may change the gradient by up to a quarter, or by 0.04 × 10²¹ V/m² where it is small.", "Where the asymmetry is near 1, Vzz's sign and axis say little."]}, "run_times": {"this_property": ["r²SCAN single point with electric field gradients, 2 runs (22 atoms): 21 s (588 k-points) and 23 s (300 k-points) on 16 vCPUs (AMD EPYC).", "r²SCAN single point (22 atoms, 300 k-points): 37 s on 16 vCPUs (AMD EPYC).", "Together these used 22 vCPU-minutes."]}}